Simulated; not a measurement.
{"formula": "CrCm6Ge2S14", "space_group": "P1", "property": "relaxed structure and formation energy", "method": {"name": "r²SCAN", "program": "dft", "known_error": "On compounds of Pa to Cm in our tests, with or without rVV10, it missed over 50 measured formation enthalpies by 0.07 to 0.08 eV per atom and 147 volumes by 2.2% on average."}, "notes": ["DFT took every step of the relaxation. No distortion of lower symmetry was looked for, except any that an order of spins or orbitals brings, so the crystal may be unstable against one.", "The values with spin–orbit coupling rest on a further run, with no atom moved and the spins started along c. All the others leave it out. With Pa to Cm we haven't tested the coupling's effect on the formation energy against measurement, and it can differ much between functionals and between programs.", "The hull is built from a list of measured and predicted phases of these elements, in the same method. Most of those were relaxed by a learned potential and then loosely by DFT, which in a few left the potential's cell as it was.", "In our tests the cohesive energies of 22 transition metals missed by 0.4 eV per atom on average, and a compound carries its elements' errors in proportion.", "In our tests the cohesive energies of Th to Cm missed by up to 1 eV per atom.", "The density takes Cm's mass number as 247.", "A label such as Cm1 counts that element's sites, in the structure's order.", "Nearly all the compounds of Cm from which the hull is built are copies of like elements' compounds, so a missing competing phase is likelier than usual.", "Curium has no stable isotope, so this crystal is radioactive.", "Its gap is called direct or indirect in the zone of the magnetic cell, which is twice as large as the crystal's primitive cell and folds its bands.", "r²SCAN can choose the wrong magnetic order, or give one to a crystal that really has none."], "caution": "Some of these results are doubtful; see the notes after them.", "values": {"formation_energy_eV_per_atom": -1.695, "energy_above_hull_meV_per_atom": 0, "cohesive_energy_eV_per_atom": 4.97, "band_gap_eV": 0.61, "gap_is_direct": false, "least_direct_gap_eV": 0.63, "density_g_per_cm3": 7.0, "volume_Å3_per_atom": 21.96, "magnetic_order": "antiferromagnetic", "kind_of_order_is_decided_in_this_method": false, "net_moment_μB_per_formula_unit": 0.0, "formation_energy_with_spin_orbit_eV_per_atom": -1.676, "band_gap_with_spin_orbit_eV": 0.61, "dimensions_of_bonding": 3, "is_polar": true, "nearest_neighbours_Å": {"Ge–S": 2.18, "Cr–S": 2.48, "Cm–S": 2.74}, "neighbours": {"Cr": "6 S at 2.48 to 2.74 Å [CrS₆ octahedron, uneven bonds, angles 85 to 95°]", "Cm1, Cm2, Cm3, Cm4, Cm5 and Cm6": "8 S at 2.74 to 3.31 Å", "Ge1 and Ge2": "4 S at 2.18 to 2.23 Å [GeS₄ tetrahedron, angles 104 to 115°]", "S1, S5, S6, S7, S8, S12, S13 and S14": "1 Ge at 2.18 to 2.23 Å and 3 Cm at 2.84 to 3.05 Å", "S2, S3 and S4": "1 Cr at 2.48 to 2.74 Å and 4 Cm at 2.75 to 3.20 Å", "S9, S10 and S11": "1 Cr at 2.48 to 2.68 Å and 4 Cm (3 at 2.74 to 2.86 and 1 at 3.22 to 3.31 Å)"}, "shortest_distances_of_other_pairs_Å": {"Cr–Cm": 3.39, "Cm–Ge": 3.64}, "lowest_mixture_of_other_formulas": [{"formula": "Cm4Ge3S12", "space_group": "R3c", "share_of_atoms": 0.482, "formation_energy_eV_per_atom": -1.39, "structure_is_by_analogy": true}, {"formula": "CrCm3S6", "space_group": "Pnnm", "share_of_atoms": 0.435, "formation_energy_eV_per_atom": -1.966, "structure_is_by_analogy": true}, {"formula": "Cm2S3", "space_group": "Pnma", "share_of_atoms": 0.072, "formation_energy_eV_per_atom": -2.266, "structure_is_by_analogy": true}, {"formula": "Ge", "share_of_atoms": 0.011}], "energy_above_that_mixture_meV_per_atom": -6}, "structure": {"cell": {"a": 5.799, "b": 9.951, "c": 10.047, "alpha": 60.62, "beta": 89.59, "gamma": 89.99}, "sites": [["Cr", "1a", 0, 0, 0], ["Cm", "1a", 0.2222, 0.2288, 0.6405], ["Cm", "1a", 0.2258, 0.1254, 0.23], ["Cm", "1a", 0.2274, 0.6421, 0.1342], ["Cm", "1a", 0.7191, 0.8709, 0.7775], ["Cm", "1a", 0.7208, 0.7713, 0.3639], ["Cm", "1a", 0.7233, 0.353, 0.8726], ["Ge", "1a", 0.1367, 0.6671, 0.6696], ["Ge", "1a", 0.6446, 0.3294, 0.3355], ["S", "1a", 0.02, 0.3331, 0.3331], ["S", "1a", 0.2304, 0.2402, 0.9141], ["S", "1a", 0.2331, 0.9122, 0.8487], ["S", "1a", 0.2515, 0.8353, 0.261], ["S", "1a", 0.4886, 0.0973, 0.4807], ["S", "1a", 0.4892, 0.4811, 0.4161], ["S", "1a", 0.4921, 0.4141, 0.1049], ["S", "1a", 0.5125, 0.6634, 0.6734], ["S", "1a", 0.7536, 0.1605, 0.7445], ["S", "1a", 0.7703, 0.0877, 0.1528], ["S", "1a", 0.771, 0.7591, 0.0942], ["S", "1a", 0.9834, 0.5177, 0.586], ["S", "1a", 0.9826, 0.582, 0.9004], ["S", "1a", 0.9832, 0.8991, 0.5253]], "relaxed_in": "r²SCAN", "before_relaxation": {"source": "a guess, made by putting other elements into another crystal's structure, with its cell estimated from like compounds, by learned potentials and a fit to DFT's volumes", "space_group": "P3", "cell": {"a": 10.051, "c": 5.738}, "sites": [["Cr", "1a", 0, 0, 0], ["Cm", "3d", 0.1256, 0.3559, 0.7355], ["Cm", "3d", 0.3576, 0.2319, 0.2301], ["Ge", "1b", "1/3", "2/3", 0.15], ["Ge", "1c", "2/3", "1/3", 0.6515], ["S", "1b", "1/3", "2/3", 0.5311], ["S", "1c", "2/3", "1/3", 0.0327], ["S", "3d", 0.0821, 0.2384, 0.228], ["S", "3d", 0.101, 0.5839, 0.9919], ["S", "3d", 0.2384, 0.1525, 0.7682], ["S", "3d", 0.5141, 0.1006, 0.4938]]}}, "notes_on_the_results": {"notes": ["The crystal's relaxation began in space group P3 with 23 atoms in the primitive cell, and didn't keep that symmetry.", "Through its 6 S, Cr shares faces with 6 Cm, and corners with 6 Cm. Through its 8 S, each Cm shares faces with 1 Cr and 2 Cm, edges with 4 Cm and 1 Ge, and corners with 1 Cr, 6 Cm and 2 Ge. Through its 4 S, each Ge shares edges with 3 Cm, and corners with 6 Cm.", "The formation energy is relative to antiferromagnetic bcc Cr, antiferromagnetic distorted double hcp Cm, diamond Ge and orthorhombic S₈.", "No other structure of this formula was found to lie lower.", "The magnetic order is undecided, since the states that were compared may fill their orbitals differently.", "Spin–orbit coupling changes the gap by at most a third, and on average narrows the direct gaps by under a third of the least one, so the bands are taken not to be inverted by it. Its band edges weren't searched for again with spin–orbit coupling, so its gap with that may be too wide.", "Without a U, the gap in r²SCAN of a compound with moments on an open d shell can be several times too narrow."]}, "run_times": {"relaxation_and_ground_state": ["r²SCAN single point (23 atoms, 24 k-points, spin-polarised): 74 s on 4 vCPUs (AMD EPYC).", "r²SCAN single point, 37 runs (spin-polarised): from 32 s (23 atoms, 112 k-points, light settings) to 23 min (46 atoms, 64 k-points) on 16 vCPUs, summing to 2.8 h.", "r²SCAN relaxation, 6 runs (spin-polarised): from 9.2 min (23 atoms, 112 k-points, 8 steps) to 54 min (23 atoms, 36 k-points, 14 steps) on 16 vCPUs, summing to 2.7 h.", "r²SCAN relaxation, unconverged (46 atoms, 3×3×3 k-mesh, spin-polarised, 30 steps): 4.0 h on 16 vCPUs (Intel Xeon).", "r²SCAN single point with band energies, 4 runs (46 atoms, spin-polarised): from 6.8 min (3×3×3 k-mesh, bands at 11 k-points) to 34 min (64 k-points, bands at 107 k-points) on 16 vCPUs, summing to 84 min.", "r²SCAN+SOC single point with band energies (46 atoms, 3×3×3 k-mesh, bands at 11 k-points): 52 min on 32 vCPUs (AMD EPYC).", "Together these used 202 vCPU-hours."]}}